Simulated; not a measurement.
{"formula": "SrSb2O4", "space_group": "C2/m", "property": "electric field gradients and quadrupole couplings", "method": {"name": "r²SCAN+rVV10", "program": "dft", "known_error": "In our tests on 74 crystals, 83 quadrupole couplings of various elements lay typically 10% from the measured ones, and within 25% four times in five, though small ones can be far off."}, "notes": ["The gradients are for atoms at rest. Vzz is the tensor's principal value of largest size. A coupling is the size of eQVzz/h, for the isotope's tabulated quadrupole moment Q (Stone, IAEA, INDC(NDS)-0833, 2021). A site's number counts its element's sites in the structure's order.", "Spin–orbit coupling is left out, which can move the gradients at and beside Sb. In our tests it moved some heavy elements' by next to nothing, and Bi's in Bi₂Se₃ by over half.", "The remaining notes are on the crystal's structure and ground state.", "The gap in r²SCAN+rVV10 is typically 20 to 30% too narrow, by our tests."], "caution": "The crystal's structure or ground state is in some doubt; see the notes after the results.", "structure": {"cell": {"a": 19.33, "b": 4.161, "c": 6.302, "beta": 97.08}, "sites": [["Sr", "4i", 0.2437, 0, 0.2526], ["Sb", "4i", 0.0947, 0, 0.8582], ["Sb", "4i", 0.413, 0, 0.7183], ["O", "4i", 0.0986, 0, 0.1835], ["O", "4i", 0.1937, 0, 0.8608], ["O", "4i", 0.3163, 0, 0.605], ["O", "4i", 0.4044, 0, 0.0376]], "relaxed_in": "r²SCAN+rVV10", "starting_structure": "a guess, made by putting other elements into another crystal's structure, and relaxing or resizing it with learned potentials"}, "values": {"sites": {"Sr": {"Vzz_1e21_V_per_m2": 5.34, "asymmetry": 0.33, "isotope": "87Sr", "quadrupole_coupling_size_MHz": 39.4, "highest_NQR_line_MHz": 6.5}, "Sb1": {"Vzz_1e21_V_per_m2": -43.3, "asymmetry": 0.37, "Vzz_axis": "at 36° to its shortest bond (to O)", "isotope": "121Sb", "quadrupole_coupling_size_MHz": 569, "highest_NQR_line_MHz": 166}, "Sb2": {"Vzz_1e21_V_per_m2": -42.2, "asymmetry": 0.48, "Vzz_axis": "at 37° to its shortest bond (to O)", "isotope": "121Sb", "quadrupole_coupling_size_MHz": 554, "highest_NQR_line_MHz": 159}, "O1": {"Vzz_1e21_V_per_m2": -6.68, "asymmetry": 0.42, "isotope": "17O", "quadrupole_coupling_size_MHz": 4.13, "highest_NQR_line_MHz": 1.2}, "O2": {"Vzz_1e21_V_per_m2": 7.99, "asymmetry": 0.01, "isotope": "17O", "quadrupole_coupling_size_MHz": 4.94, "highest_NQR_line_MHz": 1.48}, "O3": {"Vzz_1e21_V_per_m2": 7.7, "asymmetry": 0.08, "isotope": "17O", "quadrupole_coupling_size_MHz": 4.77, "highest_NQR_line_MHz": 1.43}, "O4": {"Vzz_1e21_V_per_m2": -7.23, "asymmetry": 0.41, "isotope": "17O", "quadrupole_coupling_size_MHz": 4.47, "highest_NQR_line_MHz": 1.3}}}, "ground_state": {"method": "r²SCAN+rVV10", "program": "dft", "energy_above_hull_meV_per_atom": 6, "magnetic_order": "none"}, "notes_on_the_results": {"notes": ["By Löwdin's projections, Sb1's p orbital along the axis of Vzz holds 0.92 electrons, and the two across it 0.55 each on average; Sb2's p orbital along the axis of Vzz holds 0.91 electrons, and the two across it 0.55 each on average. These counts move charge from anions to cations, so they compare only between sites with like neighbours, and to about 0.03 electron. In our tests such counts followed large changes of a gradient, but not always those of about 10%.", "The remaining notes are on the crystal's structure and ground state.", "Learned potentials relaxed some other structures of this formula and put them higher, and DFT didn't calculate them, so one may still be lower."]}, "run_times": {"this_property": ["r²SCAN+rVV10 single point with electric field gradients (14 atoms, 162 k-points): 9 s on 16 vCPUs (AMD EPYC).", "r²SCAN+rVV10 single point (14 atoms, 162 k-points): 12 s on 16 vCPUs (AMD EPYC).", "Together these used 5.6 vCPU-minutes."]}}